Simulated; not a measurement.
{"formula": "Ba2Ca6Ir", "space_group": "Fm-3m", "property": "optical response and colour of a metal", "method": {"name": "r²SCAN", "program": "dft", "known_error": "In our tests on 21 metals, its reflectance near 633 nm missed the measured one by 4 percentage points in the median, but by 19 to 28 in copper, TiN and AuAl₂, and in an earlier test by 38 in VN."}, "notes": ["The spectrum is that of independent particles, without local fields or spin–orbit coupling. The free electrons' damping isn't calculated, but taken as 0.1 eV. The transitions between bands are smeared by 0.1 eV, and their lifetimes, which would smooth peaks and dips, are left out.", "A reflectance is a flat surface's at normal incidence, and the colour is that of its mirror reflection in daylight. They and ε are means over polarisations. The film is free-standing and has that mean ε, and the sunlight is AM1.5G. The sphere is far smaller than the wavelength, and a value for a range is a mean over photon energy. The dip is the lowest clear local minimum from 390 to 750 nm, and its place is only rough.", "These are the figures of the magnetic order that is given, and can change much with that order. The plasma energy and colour can be far off if the moments are false.", "The lowest plasmon is taken as the first energy at which ε₁ rises through zero with an ε₂ under 2, or under 5 if that zero is sharp. The strongest peak of energy loss can lie far higher."], "caution": "The crystal's structure or ground state is in some doubt; see the notes after the results.", "values": {"unscreened_plasma_energy_of_free_electrons_eV": 2.39, "lowest_plasmon_eV": 4.55, "interband_onset_eV": null, "width_of_clear_window_above_plasmon_eV": 0.0, "reflectance_percent": {"450 nm": 54, "550 nm": 49, "633 nm": 50, "650 nm": 50}, "permittivity_at_633_nm": {"ε1": -3.3, "ε2": 8.6}, "dip_in_reflectance": {"wavelength_nm": 410, "reflectance_percent": 41}, "interband_ε2": {"0.5 eV": 62, "0.75 eV": 32, "1 eV": 18, "1.25 eV": 15, "1.5 eV": 11, "2 eV": 8.4, "3 eV": 4.2, "5 eV": 2.9}, "plasmonic_quality_−ε1/ε2_at_633_nm": 0.38, "colour_CIELAB": {"L*": 76, "a*": 1, "b*": -3, "C*": 3}, "sunlight_absorbed_by_an_opaque_piece_percent": 43, "daylight_through_a_10_nm_film_percent": 47, "absorption_of_a_small_sphere_in_water_um2_per_um3": {"400 to 700 nm": 43, "700 to 1350 nm": 11}, "mean_interband_ε2_from_800_to_2500_nm": 24}, "structure": {"cell": {"a": 11.605}, "sites": [["Ba", "8c", 0.25, 0.25, 0.25], ["Ca", "24e", 0.2397, 0, 0], ["Ir", "4a", 0, 0, 0]], "relaxed_in": "r²SCAN", "starting_structure": "a calculated one from the Alexandria database"}, "ground_state": {"method": "r²SCAN", "program": "dft", "energy_above_hull_meV_per_atom": 19, "magnetic_order": "ferromagnetic"}, "notes_on_the_results": {"notes": ["With the transitions between bands, the lowest plasmon lies at 4.55 eV, where the mean ε₁ rises through zero and ε₂, with the free electrons' part, is 1.8.", "Up to 8 eV, the mean ε₂ of the transitions between bands has local peaks of 2.9 at 5.0 eV and 2.2 at 6.8 eV. It is already over 1 at 0.3 eV, the lowest energy that is looked at, so no onset is given. It is over 1 at the plasmon, so no clear window, in which it would stay under 1, opens there.", "Between 0.5 and 5 eV, a small sphere of it in water absorbs with its most prominent peak at 3.64 eV, where its cross-section for each volume is 102 μm² per μm³ and ε is −1.8 + 2.8i. The sphere's plasmon needs ε₁ near −3.5 and a small ε₂.", "The remaining notes are on the crystal's structure and ground state.", "DFT often gives a metal weak moments that the real one lacks, so this one's may not be real."]}, "run_times": {"this_property": ["r²SCAN single point with independent-particle optics (9 atoms, 6×6×6 k-mesh, 197 bands, k·p interpolation between the k-points, spin-polarised): 2.6 min on 4 vCPUs (AMD EPYC)."]}}